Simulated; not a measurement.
{"formula": "La3S4", "space_group": "I-43d", "property": "relaxed structure and ground state", "method": {"name": "RPBE", "program": "dft", "in_general": "The crystal is relaxed with density functional theory in a plane-wave PAW code, using RPBE, a GGA functional, with spin. DFT starts from a learned potential's guess (PET-MAD or PET-OMat) where that lies near the starting structure, and from the starting structure too where the guess goes far. A few collinear magnetic orders are tried wherever a moment survives, and the relaxation keeps the starting symmetry unless such an order lowers it. All this is at 0 K, for perfectly ordered crystals, without zero-point energy, spin–orbit coupling, a Hubbard U or long-range dispersion forces."}, "structure": {"cell": {"a": 8.832}, "sites": [["La", "12a", 0.375, 0, 0.25], ["S", "16c", 0.0739, 0.0739, 0.0739]], "relaxed_in": "RPBE", "starting_structure": "a measured one from the Crystallography Open Database", "before_relaxation": {"space_group": "I-43d", "cell": {"a": 8.73}, "sites": [["La", "12a", 0.375, 0, 0.25], ["S", "16c", 0.075, 0.075, 0.075]]}}, "values": {"volume_Å3_per_atom": 24.61, "density_g_per_cm3": 5.25, "formation_energy_eV_per_atom": -2.075, "band_gap_eV": 0.0, "magnetic_order": "none"}, "measured": ["Measured at an unlisted temperature: a = 8.730 Å (Bulletin de la Societe Chimique de France, page 30, 1969; COD 1539565). The relaxed volume is 3.5% larger. In the measured cell, the relaxed fractional coordinates put every atom within 0.02 Å of its measured place."], "notes_on_the_results": {"notes": ["Relaxed La₃S₄: space group I-43d, 14 atoms in the primitive cell, 24.61 Å³ per atom, 5.25 g/cm³", "Neighbours: La has 8 S (4 at 2.97 and 4 at 3.15 Å). S has 6 La (3 at 2.97 and 3 at 3.15 Å).", "Formation energy: −2.075 eV per atom, from double hcp La (space group P6_3/mmc) and orthorhombic S₈ (space group Fddd).", "Magnetism: no moments. No lower state came from starting with parallel or opposed spins.", "Band gap (RPBE): none, so it is a metal. The density of states at the Fermi level, averaged over about 0.1 eV, is 1.04 per eV per atom."]}, "run_times": {"this_calculation": ["RPBE single point, 10 runs (14 atoms): from 9 s (5×5×5 k-mesh, light settings) to 46 s (5×5×5 k-mesh, spin-polarised, light settings) on 4 vCPUs (Intel Xeon), summing to 3.5 min.", "RPBE single point, 2 runs (28 atoms, spin-polarised, light settings): 21 s (54 k-points) and 33 s (64 k-points) on 16 vCPUs (AMD EPYC).", "RPBE relaxation (14 atoms, 5×5×5 k-mesh, 4 steps): 17 s on 4 vCPUs (Intel Xeon).", "RPBE single point with band energies (14 atoms, 5×5×5 k-mesh, bands at 47 k-points): 21 s on 4 vCPUs (AMD EPYC).", "Together these used 31 vCPU-minutes."]}}